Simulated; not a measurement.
{"formula": "AlNS2Cl4", "space_group": "Pnma", "property": "spin–orbit splittings at the band edges", "method": {"name": "r²SCAN with spin–orbit coupling", "program": "dft", "known_error": "In our tests on 11 semiconductors with no atom heavier than tellurium, r²SCAN's split-off energies were typically 5% under the measured ones (in Carrier and Wei, arXiv:cond-mat/0403409), while its gaps are usually too narrow, and its spin splittings have had only one test against measurement (Sakano et al., arXiv:1205.3005)."}, "notes": ["The bands, and so the gap, were made self-consistent with spin–orbit coupling, with no atom moved.", "The crystal has an inversion, which with time reversal keeps every level twofold, so no band's spins are split.", "Coordinates of k are in the reciprocal axes of the conventional cell.", "The remaining notes are on the crystal's structure and ground state.", "In a crystal of molecules, the gap in r²SCAN+rVV10 was typically 35 to 45% narrower than by G₀W₀ in our tests."], "structure": {"cell": {"a": 10.635, "b": 7.108, "c": 10.781}, "sites": [["Al", "4c", 0.1059, 0.25, 0.2157], ["N", "4c", 0.15, 0.25, 0.716], ["S", "4c", 0.1178, 0.25, 0.8507], ["S", "4c", 0.1788, 0.25, 0.5803], ["Cl", "4c", 0.2714, 0.25, 0.1014], ["Cl", "4c", 0.4458, 0.25, 0.4077], ["Cl", "8d", 0.1047, 0.007, 0.3327]], "relaxed_in": "r²SCAN+rVV10", "starting_structure": "a measured one from the Crystallography Open Database"}, "values": {"r²SCAN_gap_without_the_coupling_eV": 2.31, "r²SCAN_gap_with_the_coupling_eV": 2.3, "valence_top_at": "near k = (0.33, 0, 0)", "conduction_bottom_at": "zone-boundary point k = (0, 0.5, 0.5)", "valence_spin_splitting_meV": 0, "valence_spin_splitting_coefficient_α_eV_Å": 0, "conduction_spin_splitting_meV": 0, "conduction_spin_splitting_coefficient_α_eV_Å": 0}, "ground_state": {"method": "r²SCAN+rVV10", "program": "dft", "energy_above_hull_meV_per_atom": 123, "magnetic_order": "none"}, "notes_on_the_results": {"notes": ["Without the coupling, neither edge is a threefold level that lies clear of the other bands, so no split-off energy is given.", "The remaining notes are on the crystal's structure and ground state.", "Its volume ends 7% smaller than in the measured structure from which it began. The calculation leaves out thermal and zero-point expansion."]}, "run_times": {"this_property": ["r²SCAN single point (32 atoms, 16 k-points): 28 s on 4 vCPUs (Intel Xeon).", "r²SCAN single point (32 atoms, 54 k-points): 11 s on 16 vCPUs (AMD EPYC).", "r²SCAN single point with band energies, 3 runs (32 atoms, 16 k-points): from 12 s (bands at 7 k-points) to 40 s (bands at 49 k-points) on 16 vCPUs (Intel Xeon), summing to 76 s.", "r²SCAN+SOC single point with band energies (32 atoms, 16 k-points, with a search for the band edges over many further k-points): 30 s on 16 vCPUs (Intel Xeon).", "Together these used 33 vCPU-minutes."]}}